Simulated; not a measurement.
{"formula": "YTiO3", "space_group": "Pnma", "property": "the optical frequencies, with the atoms that move in each", "method": {"name": "lattice dynamics at Γ, starting from the crystal as relaxed in PBE0", "program": "our DFT code", "run_in": "PBE0", "as_run": ["Our DFT code calculated the vibrations at Γ by perturbation theory in PBE0, for the relaxed crystal, in its magnetic order. The force constants come from a coarser k-mesh than usual, on which soft polar vibrations come out too soft."], "in_general": "The harmonic frequencies at the zone centre of the primitive cell are calculated in the ground state's own method and magnetic order, for a metal or an insulator. They leave out the longitudinal shift, anharmonicity and the rest of the zone, so they can't show that a crystal is stable. Against 15 or more crystals' measurements, r²SCAN's and HSE06's highest frequency was typically 2 or 3% off, more if soft. Our DFT code gives the force constants, or VASP the forces on displaced atoms, from which our own scripts take them. The scripts impose the crystal's symmetry and the acoustic sum rule, and find the modes."}, "notes": ["Our DFT code calculated the vibrations at Γ by perturbation theory in PBE0, for the relaxed crystal, in its magnetic order. The force constants come from a coarser k-mesh than usual, on which soft polar vibrations come out too soft."], "values": {"lowest_optical_vibration_at_Γ_in_cm⁻¹": 110, "highest_vibration_at_Γ_without_the_longitudinal_shift_in_cm⁻¹": 679}, "structure": {"cell": {"a": 5.7, "b": 7.59, "c": 5.318}, "sites": [["Y", "4c", 0.0745, 0.25, 0.4767], ["Ti", "4a", 0, 0, 0], ["O", "4c", 0.4562, 0.25, 0.6237], ["O", "8d", 0.1897, 0.5585, 0.6912]], "relaxed_in": "PBE0", "starting_structure": "a measured one from the Crystallography Open Database"}, "notes_on_the_results": {"notes": ["Optical vibrations at Γ in cm⁻¹, each with the element that has the largest share of its kinetic energy: 110 (76% Y), 135 (73% Y), 141 (92% Y), 144 (90% Y), 146 (93% Y), 150 (74% Y), 152 (82% Y), 159 (54% O), 162 (87% Y), 179 (44% O), 203 (73% Ti), 204 (44% Y), 218 (96% Y), 229 (96% O), 229 (91% Ti), 235 (46% Y), 269 (98% O), 269 (88% O), 269 (57% Ti), 276 (60% O), 293 (96% O), 304 (96% O), 308 (75% Ti), 310 (83% O), 312 (97% O), 321 (61% Ti), 322 (93% O), 334 (61% O), 345 (92% O), 345 (91% Ti), 349 (76% O), 355 (63% Ti), 360 (45% O), 374 (51% Ti), 379 (76% O), 381 (51% O), 417 (98% O), 422 (50% O), 426 (52% Ti), 445 (98% O), 447 (100% O), 457 (66% O), 481 (90% O), 484 (99% O), 486 (95% O), 491 (90% O), 512 (98% O), 513 (94% O), 516 (99% O), 521 (92% O), 525 (96% O), 527 (100% O), 542 (88% O), 561 (75% O), 648 (100% O), 656 (96% O), 679 (100% O). In a polar crystal these are the transverse frequencies.", "Each element's frequency in cm⁻¹, if one of its atoms moved in every primitive cell, all in step, with the other atoms held, as a root mean square over sites and directions: Y 191, Ti 323 and O 427. The root mean square of all the frequencies at Γ, with the three acoustic ones as zero, is 371 cm⁻¹."]}, "run_times": {"this_calculation": ["Our DFT code, PBE0 DFPT Γ-point phonons with their ground state (20 atoms, 24 k-points, spin-polarised): 34 min on 32 vCPUs (AMD EPYC)."]}}